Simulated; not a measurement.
{"series": "O K edges: added H atoms in amorphous In–Ga–Zn oxides in which Zn is 2/3 of the cations", "what_changes": "how much of the rest is Ga, in place of In, and the rate of cooling where the members' names differ in it", "about": "These values are gathered from the members' own records, and the series may have further members that aren't given here. A pair of members is compared in the methods that have both. The methods disagree on it if two put it in opposite orders, each by more than any stated margin, and it's otherwise too close to tell if one is within that margin. Signs are counted likewise. A percentage is null where the mean size is within the margin. Agreement between methods doesn't show that they're right.", "quantities": [{"quantity": "the mean over a film of the change from the perfect film in the edge of a hydroxyl's O at charge +1, in eV", "methods_and_checks": ["Plane-wave PAW DFT in VASP 6.6.1, with the potentials In_d, Ga_d_GW, Zn, O and H, at 450 eV, in a periodic amorphous cell of about 72 metal atoms, made self-consistent at the one k-point (¼, ¼, ¼). Each run begins with a rough one in PBEsol, which in a charged cell gives a BRMIX warning, as it starts from neutral atoms. Every run is a single point at a structure that r²SCAN relaxed in our DFT code, in a cell that a learned potential had quenched. A defect's structure is a minimum from a search about one site. It needn't be the lowest there, nor its charge the stable one. The cell has one defect for about 100 O, and a uniform background cancels any charge. Its O are matched to the perfect film's by the least movement, which also names any vacant site, and a distance from the defect is from the nearest of that site and its H. The O K edge is the absorption of X-rays by one O's 1s electron, in the dipole approximation, as the mean of three polarisations. The cell is made self-consistent, without spin, with a whole 1s electron or half of one taken from that O and from the cell, in the meta-GGA r²SCAN or LAK. With that density held, the empty levels are found at four special k-points. A line's energy is its level, plus the cost in total energy of the whole hole in the same functional, plus one constant for each method, which puts crystalline ZnO's highest peak at 537.6 eV, the median of seven published spectra, which span 1.1 eV. Lines are Gaussians, 1 eV wide at half height, and there are no vibrations or excitations of a second electron. Everything is for 528 to 548 eV. The edge is where the cross-section first reaches 0.25 Mb, the mean energy is weighted by it, and a peak is a maximum that stands out by 3% of the highest. An initial-state shift is the depth of r²SCAN's 1s level with no hole, less the mean in the perfect cell. For that, the levels of the half of the atoms that lie furthest from the defect are aligned with the perfect cell's. The O is the hydroxyl's, or at a vacancy the one within 4 Å whose level the vacancy changes most, up or down. It's compared with the O at the same site of the perfect film. A film's spectrum would be the mean over all its O. The initial-state shifts aren't corrected for the charged defect's periodic images or background. In, Ga and Zn count as bonded to O within 2.65, 2.35 and 2.5 Å, and to H within 2.45, 2.2 and 2.25, and H to O within 1.3. At three sites in r²SCAN with a whole hole, a 3×3×3 mesh in place of the four k-points changed the cross-section by 1% on average, and moved the edge and peaks by at most 0.1 eV, though a faint peak can come or go. No larger cell was tried, and no second code has repeated a spectrum. Six measured peaks of crystalline β-Ga₂O₃, In₂O₃ and Mg(OH)₂ were compared with our nearest ones. On the scale that we had fixed beforehand, from the highest peaks of ZnO and MgO, r²SCAN's with a whole hole were 1.0 eV off on average, or 30% of the peaks' spacing, which misses our bar of 15%. That matched different peaks of MgO, so after seeing the spectra we set the scale here on ZnO alone. On it the miss is 0.5 eV (15%) with a whole hole in either functional, which is no fresh test. Half a hole does as well on the oxides, but gives no separate first peak in the hydroxide. The heights weren't checked, and we found no measured spectrum of a film like these or of a defect. Sites with no such form, which can be most of them, give no value. Two sites that lead to one form count once, and a quantity is over those that have it in all its methods. The methods share their atoms, so they can agree on a difference that is only the sample's scatter."], "members": [{"member": "In:Ga:Zn = 1:0:2, cooled at 10 K/ps", "note": "Over 27 values, with a standard error of about 0.07. In 4, the form lies over another that a wider search found at its site. In 1, the form relaxes to another structure in HSE06. In 5, the form leaves a lasting rearrangement of the film.", "r²SCAN, whole hole": 1.75, "r²SCAN, half a hole": 2.01, "LAK, whole hole": 1.84}, {"member": "In:Ga:Zn = 1:1:4, cooled at 10 K/ps", "note": "Over 23 values, with a standard error of about 0.05. In 12, the form leaves a lasting rearrangement of the film. In 1, the form lies over another that a wider search found at its site.", "r²SCAN, whole hole": 1.75, "r²SCAN, half a hole": 1.92, "LAK, whole hole": 1.85}, {"member": "In:Ga:Zn = 0:1:2, cooled at 30 K/ps", "note": "Over 27 values, with a standard error of about 0.07. In 14, the form leaves a lasting rearrangement of the film. In 1, the form lies over another that a wider search found at its site.", "r²SCAN, whole hole": 1.75, "r²SCAN, half a hole": 1.97, "LAK, whole hole": 1.81}], "agreement": {"margin": 0.1, "all methods": {"on_each_member's_sign": {"agree": 3, "disagree": 0}, "on_each_pair's_order": {"agree": 0, "disagree": 0, "too_close_to_tell": 3}}, "r²SCAN, half a hole against r²SCAN, whole hole": {"on_each_member's_sign": {"agree": 3, "disagree": 0}, "on_each_pair's_order": {"agree": 0, "disagree": 0, "too_close_to_tell": 3}, "mean_difference": 0.217, "mean_absolute_difference_as_percent_of_the_mean_size": 12.4, "mean_absolute_difference_in_changes_between_members_as_percent_of_their_mean_size": null}, "LAK, whole hole against r²SCAN, whole hole": {"on_each_member's_sign": {"agree": 3, "disagree": 0}, "on_each_pair's_order": {"agree": 0, "disagree": 0, "too_close_to_tell": 3}, "mean_difference": 0.0833, "mean_absolute_difference_as_percent_of_the_mean_size": 4.8, "mean_absolute_difference_in_changes_between_members_as_percent_of_their_mean_size": null}}}, {"quantity": "the mean over a film of the change from the perfect film in the mean energy of a hydroxyl's O at charge +1, in eV", "methods_and_checks": ["Plane-wave PAW DFT in VASP 6.6.1, with the potentials In_d, Ga_d_GW, Zn, O and H, at 450 eV, in a periodic amorphous cell of about 72 metal atoms, made self-consistent at the one k-point (¼, ¼, ¼). Each run begins with a rough one in PBEsol, which in a charged cell gives a BRMIX warning, as it starts from neutral atoms. Every run is a single point at a structure that r²SCAN relaxed in our DFT code, in a cell that a learned potential had quenched. A defect's structure is a minimum from a search about one site. It needn't be the lowest there, nor its charge the stable one. The cell has one defect for about 100 O, and a uniform background cancels any charge. Its O are matched to the perfect film's by the least movement, which also names any vacant site, and a distance from the defect is from the nearest of that site and its H. The O K edge is the absorption of X-rays by one O's 1s electron, in the dipole approximation, as the mean of three polarisations. The cell is made self-consistent, without spin, with a whole 1s electron or half of one taken from that O and from the cell, in the meta-GGA r²SCAN or LAK. With that density held, the empty levels are found at four special k-points. A line's energy is its level, plus the cost in total energy of the whole hole in the same functional, plus one constant for each method, which puts crystalline ZnO's highest peak at 537.6 eV, the median of seven published spectra, which span 1.1 eV. Lines are Gaussians, 1 eV wide at half height, and there are no vibrations or excitations of a second electron. Everything is for 528 to 548 eV. The edge is where the cross-section first reaches 0.25 Mb, the mean energy is weighted by it, and a peak is a maximum that stands out by 3% of the highest. An initial-state shift is the depth of r²SCAN's 1s level with no hole, less the mean in the perfect cell. For that, the levels of the half of the atoms that lie furthest from the defect are aligned with the perfect cell's. The O is the hydroxyl's, or at a vacancy the one within 4 Å whose level the vacancy changes most, up or down. It's compared with the O at the same site of the perfect film. A film's spectrum would be the mean over all its O. The initial-state shifts aren't corrected for the charged defect's periodic images or background. In, Ga and Zn count as bonded to O within 2.65, 2.35 and 2.5 Å, and to H within 2.45, 2.2 and 2.25, and H to O within 1.3. At three sites in r²SCAN with a whole hole, a 3×3×3 mesh in place of the four k-points changed the cross-section by 1% on average, and moved the edge and peaks by at most 0.1 eV, though a faint peak can come or go. No larger cell was tried, and no second code has repeated a spectrum. Six measured peaks of crystalline β-Ga₂O₃, In₂O₃ and Mg(OH)₂ were compared with our nearest ones. On the scale that we had fixed beforehand, from the highest peaks of ZnO and MgO, r²SCAN's with a whole hole were 1.0 eV off on average, or 30% of the peaks' spacing, which misses our bar of 15%. That matched different peaks of MgO, so after seeing the spectra we set the scale here on ZnO alone. On it the miss is 0.5 eV (15%) with a whole hole in either functional, which is no fresh test. Half a hole does as well on the oxides, but gives no separate first peak in the hydroxide. The heights weren't checked, and we found no measured spectrum of a film like these or of a defect. Sites with no such form, which can be most of them, give no value. Two sites that lead to one form count once, and a quantity is over those that have it in all its methods. The methods share their atoms, so they can agree on a difference that is only the sample's scatter."], "members": [{"member": "In:Ga:Zn = 1:0:2, cooled at 10 K/ps", "note": "Over 27 values, with a standard error of about 0.04. In 4, the form lies over another that a wider search found at its site. In 1, the form relaxes to another structure in HSE06. In 5, the form leaves a lasting rearrangement of the film.", "r²SCAN, whole hole": 0.97, "r²SCAN, half a hole": 1.43, "LAK, whole hole": 1.0}, {"member": "In:Ga:Zn = 1:1:4, cooled at 10 K/ps", "note": "Over 23 values, with a standard error of about 0.05. In 12, the form leaves a lasting rearrangement of the film. In 1, the form lies over another that a wider search found at its site.", "r²SCAN, whole hole": 0.91, "r²SCAN, half a hole": 1.34, "LAK, whole hole": 0.95}, {"member": "In:Ga:Zn = 0:1:2, cooled at 30 K/ps", "note": "Over 27 values, with a standard error of about 0.05. In 14, the form leaves a lasting rearrangement of the film. In 1, the form lies over another that a wider search found at its site.", "r²SCAN, whole hole": 0.83, "r²SCAN, half a hole": 1.29, "LAK, whole hole": 0.86}], "agreement": {"margin": 0.07, "all methods": {"on_each_member's_sign": {"agree": 3, "disagree": 0}, "on_each_pair's_order": {"agree": 1, "disagree": 0, "too_close_to_tell": 2}}, "r²SCAN, half a hole against r²SCAN, whole hole": {"on_each_member's_sign": {"agree": 3, "disagree": 0}, "on_each_pair's_order": {"agree": 1, "disagree": 0, "too_close_to_tell": 2}, "mean_difference": 0.45, "mean_absolute_difference_as_percent_of_the_mean_size": 49.8, "mean_absolute_difference_in_changes_between_members_as_percent_of_their_mean_size": 21.4}, "LAK, whole hole against r²SCAN, whole hole": {"on_each_member's_sign": {"agree": 3, "disagree": 0}, "on_each_pair's_order": {"agree": 2, "disagree": 0, "too_close_to_tell": 1}, "mean_difference": 0.0333, "mean_absolute_difference_as_percent_of_the_mean_size": 3.7, "mean_absolute_difference_in_changes_between_members_as_percent_of_their_mean_size": 7.1}}}, {"quantity": "the mean over a film of the edge of a hydroxyl's O at charge +1, in eV", "methods_and_checks": ["Plane-wave PAW DFT in VASP 6.6.1, with the potentials In_d, Ga_d_GW, Zn, O and H, at 450 eV, in a periodic amorphous cell of about 72 metal atoms, made self-consistent at the one k-point (¼, ¼, ¼). Each run begins with a rough one in PBEsol, which in a charged cell gives a BRMIX warning, as it starts from neutral atoms. Every run is a single point at a structure that r²SCAN relaxed in our DFT code, in a cell that a learned potential had quenched. A defect's structure is a minimum from a search about one site. It needn't be the lowest there, nor its charge the stable one. The cell has one defect for about 100 O, and a uniform background cancels any charge. Its O are matched to the perfect film's by the least movement, which also names any vacant site, and a distance from the defect is from the nearest of that site and its H. The O K edge is the absorption of X-rays by one O's 1s electron, in the dipole approximation, as the mean of three polarisations. The cell is made self-consistent, without spin, with a whole 1s electron or half of one taken from that O and from the cell, in the meta-GGA r²SCAN or LAK. With that density held, the empty levels are found at four special k-points. A line's energy is its level, plus the cost in total energy of the whole hole in the same functional, plus one constant for each method, which puts crystalline ZnO's highest peak at 537.6 eV, the median of seven published spectra, which span 1.1 eV. Lines are Gaussians, 1 eV wide at half height, and there are no vibrations or excitations of a second electron. Everything is for 528 to 548 eV. The edge is where the cross-section first reaches 0.25 Mb, the mean energy is weighted by it, and a peak is a maximum that stands out by 3% of the highest. An initial-state shift is the depth of r²SCAN's 1s level with no hole, less the mean in the perfect cell. For that, the levels of the half of the atoms that lie furthest from the defect are aligned with the perfect cell's. The O is the hydroxyl's, or at a vacancy the one within 4 Å whose level the vacancy changes most, up or down. It's compared with the O at the same site of the perfect film. A film's spectrum would be the mean over all its O. The initial-state shifts aren't corrected for the charged defect's periodic images or background. In, Ga and Zn count as bonded to O within 2.65, 2.35 and 2.5 Å, and to H within 2.45, 2.2 and 2.25, and H to O within 1.3. At three sites in r²SCAN with a whole hole, a 3×3×3 mesh in place of the four k-points changed the cross-section by 1% on average, and moved the edge and peaks by at most 0.1 eV, though a faint peak can come or go. No larger cell was tried, and no second code has repeated a spectrum. Six measured peaks of crystalline β-Ga₂O₃, In₂O₃ and Mg(OH)₂ were compared with our nearest ones. On the scale that we had fixed beforehand, from the highest peaks of ZnO and MgO, r²SCAN's with a whole hole were 1.0 eV off on average, or 30% of the peaks' spacing, which misses our bar of 15%. That matched different peaks of MgO, so after seeing the spectra we set the scale here on ZnO alone. On it the miss is 0.5 eV (15%) with a whole hole in either functional, which is no fresh test. Half a hole does as well on the oxides, but gives no separate first peak in the hydroxide. The heights weren't checked, and we found no measured spectrum of a film like these or of a defect. Sites with no such form, which can be most of them, give no value. Two sites that lead to one form count once, and a quantity is over those that have it in all its methods. The methods share their atoms, so they can agree on a difference that is only the sample's scatter."], "members": [{"member": "In:Ga:Zn = 1:0:2, cooled at 10 K/ps", "note": "Over 27 values, with a standard error of about 0.06. In 4, the form lies over another that a wider search found at its site. In 1, the form relaxes to another structure in HSE06. In 5, the form leaves a lasting rearrangement of the film.", "r²SCAN, whole hole": 533.35, "r²SCAN, half a hole": 533.45, "LAK, whole hole": 533.38}, {"member": "In:Ga:Zn = 1:1:4, cooled at 10 K/ps", "note": "Over 23 values, with a standard error of about 0.09. In 12, the form leaves a lasting rearrangement of the film. In 1, the form lies over another that a wider search found at its site.", "r²SCAN, whole hole": 533.6, "r²SCAN, half a hole": 533.64, "LAK, whole hole": 533.64}, {"member": "In:Ga:Zn = 0:1:2, cooled at 30 K/ps", "note": "Over 27 values, with a standard error of about 0.06. In 14, the form leaves a lasting rearrangement of the film. In 1, the form lies over another that a wider search found at its site.", "r²SCAN, whole hole": 533.77, "r²SCAN, half a hole": 533.96, "LAK, whole hole": 533.73}], "agreement": {"margin": 0.13, "all methods": {"on_each_member's_sign": {"agree": 3, "disagree": 0}, "on_each_pair's_order": {"agree": 2, "disagree": 0, "too_close_to_tell": 1}}, "r²SCAN, half a hole against r²SCAN, whole hole": {"on_each_member's_sign": {"agree": 3, "disagree": 0}, "on_each_pair's_order": {"agree": 3, "disagree": 0}, "mean_difference": 0.11, "mean_absolute_difference_as_percent_of_the_mean_size": 0.0, "mean_absolute_difference_in_changes_between_members_as_percent_of_their_mean_size": 35.7}, "LAK, whole hole against r²SCAN, whole hole": {"on_each_member's_sign": {"agree": 3, "disagree": 0}, "on_each_pair's_order": {"agree": 2, "disagree": 0, "too_close_to_tell": 1}, "mean_difference": 0.01, "mean_absolute_difference_as_percent_of_the_mean_size": 0.0, "mean_absolute_difference_in_changes_between_members_as_percent_of_their_mean_size": 19.0}}}, {"quantity": "the mean over a film of the mean energy of a hydroxyl's O at charge +1, in eV", "methods_and_checks": ["Plane-wave PAW DFT in VASP 6.6.1, with the potentials In_d, Ga_d_GW, Zn, O and H, at 450 eV, in a periodic amorphous cell of about 72 metal atoms, made self-consistent at the one k-point (¼, ¼, ¼). Each run begins with a rough one in PBEsol, which in a charged cell gives a BRMIX warning, as it starts from neutral atoms. Every run is a single point at a structure that r²SCAN relaxed in our DFT code, in a cell that a learned potential had quenched. A defect's structure is a minimum from a search about one site. It needn't be the lowest there, nor its charge the stable one. The cell has one defect for about 100 O, and a uniform background cancels any charge. Its O are matched to the perfect film's by the least movement, which also names any vacant site, and a distance from the defect is from the nearest of that site and its H. The O K edge is the absorption of X-rays by one O's 1s electron, in the dipole approximation, as the mean of three polarisations. The cell is made self-consistent, without spin, with a whole 1s electron or half of one taken from that O and from the cell, in the meta-GGA r²SCAN or LAK. With that density held, the empty levels are found at four special k-points. A line's energy is its level, plus the cost in total energy of the whole hole in the same functional, plus one constant for each method, which puts crystalline ZnO's highest peak at 537.6 eV, the median of seven published spectra, which span 1.1 eV. Lines are Gaussians, 1 eV wide at half height, and there are no vibrations or excitations of a second electron. Everything is for 528 to 548 eV. The edge is where the cross-section first reaches 0.25 Mb, the mean energy is weighted by it, and a peak is a maximum that stands out by 3% of the highest. An initial-state shift is the depth of r²SCAN's 1s level with no hole, less the mean in the perfect cell. For that, the levels of the half of the atoms that lie furthest from the defect are aligned with the perfect cell's. The O is the hydroxyl's, or at a vacancy the one within 4 Å whose level the vacancy changes most, up or down. It's compared with the O at the same site of the perfect film. A film's spectrum would be the mean over all its O. The initial-state shifts aren't corrected for the charged defect's periodic images or background. In, Ga and Zn count as bonded to O within 2.65, 2.35 and 2.5 Å, and to H within 2.45, 2.2 and 2.25, and H to O within 1.3. At three sites in r²SCAN with a whole hole, a 3×3×3 mesh in place of the four k-points changed the cross-section by 1% on average, and moved the edge and peaks by at most 0.1 eV, though a faint peak can come or go. No larger cell was tried, and no second code has repeated a spectrum. Six measured peaks of crystalline β-Ga₂O₃, In₂O₃ and Mg(OH)₂ were compared with our nearest ones. On the scale that we had fixed beforehand, from the highest peaks of ZnO and MgO, r²SCAN's with a whole hole were 1.0 eV off on average, or 30% of the peaks' spacing, which misses our bar of 15%. That matched different peaks of MgO, so after seeing the spectra we set the scale here on ZnO alone. On it the miss is 0.5 eV (15%) with a whole hole in either functional, which is no fresh test. Half a hole does as well on the oxides, but gives no separate first peak in the hydroxide. The heights weren't checked, and we found no measured spectrum of a film like these or of a defect. Sites with no such form, which can be most of them, give no value. Two sites that lead to one form count once, and a quantity is over those that have it in all its methods. The methods share their atoms, so they can agree on a difference that is only the sample's scatter."], "members": [{"member": "In:Ga:Zn = 1:0:2, cooled at 10 K/ps", "note": "Over 27 values, with a standard error of about 0.05. In 4, the form lies over another that a wider search found at its site. In 1, the form relaxes to another structure in HSE06. In 5, the form leaves a lasting rearrangement of the film.", "r²SCAN, whole hole": 539.46, "r²SCAN, half a hole": 540.07, "LAK, whole hole": 539.45}, {"member": "In:Ga:Zn = 1:1:4, cooled at 10 K/ps", "note": "Over 23 values, with a standard error of about 0.05. In 12, the form leaves a lasting rearrangement of the film. In 1, the form lies over another that a wider search found at its site.", "r²SCAN, whole hole": 539.5, "r²SCAN, half a hole": 540.19, "LAK, whole hole": 539.49}, {"member": "In:Ga:Zn = 0:1:2, cooled at 30 K/ps", "note": "Over 27 values, with a standard error of about 0.06. In 14, the form leaves a lasting rearrangement of the film. In 1, the form lies over another that a wider search found at its site.", "r²SCAN, whole hole": 539.48, "r²SCAN, half a hole": 540.24, "LAK, whole hole": 539.45}], "agreement": {"margin": 0.08, "all methods": {"on_each_member's_sign": {"agree": 3, "disagree": 0}, "on_each_pair's_order": {"agree": 0, "disagree": 0, "too_close_to_tell": 3}}, "r²SCAN, half a hole against r²SCAN, whole hole": {"on_each_member's_sign": {"agree": 3, "disagree": 0}, "on_each_pair's_order": {"agree": 0, "disagree": 0, "too_close_to_tell": 3}, "mean_difference": 0.687, "mean_absolute_difference_as_percent_of_the_mean_size": 0.1, "mean_absolute_difference_in_changes_between_members_as_percent_of_their_mean_size": null}, "LAK, whole hole against r²SCAN, whole hole": {"on_each_member's_sign": {"agree": 3, "disagree": 0}, "on_each_pair's_order": {"agree": 0, "disagree": 0, "too_close_to_tell": 3}, "mean_difference": -0.0167, "mean_absolute_difference_as_percent_of_the_mean_size": 0.0, "mean_absolute_difference_in_changes_between_members_as_percent_of_their_mean_size": null}}}]}